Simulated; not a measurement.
{"formula": "Ba5Hf4S13", "space_group": "I4/mmm", "property": "band gap under pressure", "method": {"name": "r²SCAN+rVV10, from cells of slightly less and more volume with the shape and atoms relaxed, at 0 K", "program": "dft", "known_error": "In our tests of r²SCAN on nine mostly stiff crystals without moments, the gap's dE/d ln V was on average 1.0 eV from the measured one and its dE/dP 7 meV per GPa, though a soft crystal's error per GPa can be many times that."}, "notes": ["The slopes leave out spin–orbit coupling, which can change them."], "caution": "The crystal's structure or ground state is in some doubt; see the notes after the results.", "values": {"gap_slope_with_pressure_meV_per_GPa": -33.1, "gap_slope_with_log_volume_eV": 2.46, "least_direct_gap_slope_with_log_volume_eV": 3.2, "hydrostatic_bulk_modulus_GPa": 74.5}, "structure": {"cell": {"a": 4.965, "c": 45.407}, "sites": [["Ba", "2a", 0, 0, 0], ["Ba", "4e", 0, 0, 0.1072], ["Ba", "4e", 0, 0, 0.211], ["Hf", "4e", 0, 0, 0.3339], ["Hf", "4e", 0, 0, 0.4449], ["S", "2b", 0, 0, 0.5], ["S", "4e", 0, 0, 0.2792], ["S", "4e", 0, 0, 0.3903], ["S", "8g", 0, 0.5, 0.0546], ["S", "8g", 0, 0.5, 0.1632]], "relaxed_in": "r²SCAN+rVV10", "starting_structure": "a calculated one from the Materials Project"}, "ground_state": {"method": "r²SCAN+rVV10", "program": "dft", "energy_above_hull_meV_per_atom": 14, "band_gap_eV": 0.91, "band_gap_with_spin_orbit_eV": 0.89, "magnetic_order": "none"}, "notes_on_the_results": {"notes": ["With 2% less and more volume (steps of 0.02 in ln V), and the shape and atoms relaxed, the pressure changes by +1.56 and −1.42 GPa, which is a bulk modulus of 74.5 GPa. Each 1% of volume changes a by 0.32% and c by 0.36%.", "The r²SCAN+rVV10 gap changes by −53 meV when squeezed and by +46 meV when stretched, so dE/d ln V is 2.46 eV and dE/dP is −33.1 meV per GPa.", "The least direct gap changes by −67 meV when squeezed and by +60 meV when stretched, so its dE/d ln V is 3.20 eV and its dE/dP is −42.9 meV per GPa.", "The remaining notes are on the crystal's structure and ground state.", "At its size, the gap in r²SCAN+rVV10 is typically 20 to 40% too narrow, by our tests, and can be under half the real one."]}, "run_times": {"this_property": ["r²SCAN+rVV10 relaxation in a fixed cell, 5 runs (22 atoms, 81 k-points): from 22 s (4 steps) to 41 s (6 steps) on 16 vCPUs (AMD EPYC), summing to 2.3 min.", "r²SCAN+rVV10 single point with band energies, 3 runs (22 atoms, 49 k-points, bands at 25 k-points): 15 to 16 s each on 16 vCPUs (AMD EPYC), summing to 47 s.", "Together these used 50 vCPU-minutes."]}}